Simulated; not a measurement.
{"formula": "Ag2CoF4", "space_group": "Pbca", "property": "a calculation that gave no result", "of": {"calculation": "magnetocrystalline anisotropy", "settings": {"functional": "r2SCAN", "self-consistent": false}}, "method": {"name": "magnetocrystalline anisotropy, for the crystal as relaxed in r²SCAN+U (U = 2.3 eV on Co)", "program": "dft"}, "notes": ["The remaining notes are on the crystal's structure and ground state.", "In our tests on five chlorides and bromides, the gap in r²SCAN with a U was up to 1.5 eV too narrow. We have tested no fluoride, whose gap may be several eV too narrow.", "r²SCAN+U can choose the wrong magnetic order, or give one to a crystal that really has none."], "structure": {"cell": {"a": 5.519, "b": 12.701, "c": 5.443}, "sites": [["Ag", "8c", 0.0253, 0.1607, 0.4951], ["Co", "4a", 0, 0, 0], ["F", "8c", 0.0122, 0.6598, 0.5378], ["F", "8c", 0.1805, 0.5153, 0.1787]], "relaxed_in": "r²SCAN+U (U = 2.3 eV on Co)", "starting_structure": "a calculated one from the Alexandria database"}, "ground_state": {"method": "r²SCAN+U", "program": "dft", "energy_above_hull_meV_per_atom": 25, "magnetic_order": "antiferromagnetic"}, "notes_on_the_results": {"notes": ["The anisotropy is not settled, since the spins' response to spin–orbit coupling comes out unstable. An unstable response may be the method's fault, or the calculated collinear order may be no minimum."]}, "run_times": {"this_calculation": ["r²SCAN single point with force-theorem magnetic anisotropy, stopped by an error, 3 runs (28 atoms, 24 k-points, spin-polarised): 1.9 to 7.6 min each on 16 vCPUs, summing to 12 min."]}}